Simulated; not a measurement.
{"formula": "Na3VOS3", "space_group": "Pnma", "property": "large polarons", "method": {"name": "r²SCAN, by Fröhlich's model and Feynman's solution of it, from the band masses, the Born charges and the vibrations at Γ", "program": "dft", "known_error": "In our tests on six simple semiconductors and halides, the electrons' coupling lay within 20% of the value that follows from measurements in five (listed by Devreese, arXiv:cond-mat/0004497) and was half of it in CuCl (whose measured phonon we took from memory), and holes, edges of d or f bands and compounds of Pb, Bi or Po weren't tested."}, "notes": ["Masses are in electron masses, at the polar phonons' energy from each band edge, and α is the Fröhlich coupling. The model leaves out short-range forces, which can trap a carrier whatever its α.", "Here k is in the reciprocal vectors of the cell that is given.", "The remaining notes are on the crystal's structure and ground state.", "In our tests on thirteen oxides of pentavalent V, the gap in r²SCAN was from 13% narrower than the measured one to 30% wider, and more often wider."], "values": {"electron_frohlich_coupling": 7.29, "electron_polaron_binding_meV": null, "electron_polaron_mass_m_e": null, "hole_frohlich_coupling": 5.41, "hole_polaron_binding_meV": 183, "hole_polaron_mass_m_e": null, "mean_longitudinal_polar_phonon_meV": 31}, "structure": {"cell": {"a": 5.881, "b": 9.645, "c": 11.858}, "sites": [["Na", "4c", 0.2369, 0.25, 0.1314], ["Na", "8d", 0.2516, 0.0439, 0.8706], ["V", "4c", 0.1544, 0.25, 0.5467], ["O", "4c", 0.3731, 0.25, 0.9483], ["S", "4c", 0.25, 0.25, 0.3687], ["S", "8d", 0.2302, 0.5601, 0.1256]], "relaxed_in": "r²SCAN", "starting_structure": "a measured one from the Crystallography Open Database"}, "ground_state": {"method": "r²SCAN", "program": "dft", "energy_above_hull_meV_per_atom": 0, "magnetic_order": "none"}, "notes_on_the_results": {"notes": ["ε∞ is 3.83 and ε₀ is 8.09, and 1/ε∞ − 1/ε₀, as a mean over directions, is 0.137. The longitudinal polar modes that screen most lie between 17 and 65 meV. One mean stands for them only roughly.", "Electrons, at the zone-boundary point k = (0.5, 0, 0): the conductivity mass is 4.4, and α uses ⟨√m⟩² = 6.1, over 2 bands. Summed over the polar modes, α is 7.29, and with a mean phonon of 31 meV the length √(ħ/2mω) is 4.5 Å. The polaron is bound by 264 meV, and its mass is 490. With the band's anisotropy, the coupling is taken to add to the polaron's mass as α = 10.00 would in a round band. The bands' mixing, which is left out, would make the polaron heavier. By direction and band, the masses run from about 2.3 to 120 or more, so one mass stands for them only roughly. The polaron's binding and mass count as no value, since so strongly coupled a carrier may well trap itself and hop, which a large polaron's model doesn't describe.", "Holes, at Γ: the conductivity mass is 3.1, and α uses ⟨√m⟩² = 3.3. Summed over the polar modes, α is 5.41, and with a mean phonon of 31 meV the length √(ħ/2mω) is 6.1 Å. The polaron is bound by 183 meV, and its mass is 20. With the band's anisotropy, the coupling is taken to add to the polaron's mass as α = 5.86 would in a round band. The polaron's mass counts as no value, since at so strong a coupling it rises steeply with any error in α, and the carrier may trap itself."]}, "run_times": {"this_property": ["r²SCAN DFPT Γ-point phonons, permittivity and Born charges with their ground state (32 atoms, 24 k-points, further k-points of its own for the field's response): 58 s on 16 vCPUs (AMD EPYC).", "r²SCAN single point with band energies, 2 runs (32 atoms, 16 k-points, bands at 56 k-points): 13 to 26 s each on 16 vCPUs.", "Together these used 26 vCPU-minutes."]}}